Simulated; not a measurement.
{"step": "CH3CH2C* → CH3CHC* + H*", "face": "IrSi(011)", "about": "Part of a network of reactions for the thermal atomic layer deposition of IrSi on itself. The slab was cut from the crystal at rev-vdW-DF2's lattice (a = 5.556, b = 3.295, c = 6.265 Å), and is 7.4 Å thick, with its lowest 50% of atoms held and Si outermost. In rev-vdW-DF2 it had the lowest surface energy, by only 1 to 3%, of 38 endings of 9 low-index faces that aren't polar, each in its smallest cell, at chemical potentials midway between those of the film's equilibria with its two neighbouring solids. In rev-vdW-DF2's tests of this slab with Cl, CO and an adatom, a finer k-mesh than the energies' moved an energy of adsorption by up to 0.03 eV (1.6%), and more held layers by 0.07 eV (4.1%), where the percentages are of those energies' mean size.", "method": "Plane-wave PAW DFT in our DFT code. rev-vdW-DF2 made the structures and vibrations, from starts that learned potentials proposed, and r²SCAN+rVV10, optB88-vdW and RPBE are single points on those structures. optB88-vdW is close kin to rev-vdW-DF2, so their agreement shows little, and RPBE has no dispersion, so it binds large fragments too weakly. A star marks what is adsorbed. Each fragment is alone in its cell on a clean face, where a film that grows is crowded and rough. Energies are electronic, with no zero-point energy unless they say so. The slab is Ir48Si48, with its lowest 48 atoms held, in a cell of 1.57 nm² by 25 Å, with a dipole correction. Its k-mesh is 2×2 shifted for structures and 2×2 shifted for energies, which are extrapolated from a Gaussian smearing of 0.2 eV. Each energy had a search for lower electronic states. rev-vdW-DF2's also tested for a magnet, and the other methods have spin only where it found one. Wavenumbers are with the slab held still, so by the reduced mass the stretch of a bond to one of its atoms is too low, by up to about half where that atom is much the lighter. Reactants and products are each at their lowest found, and apart, from runs that aren't among those timed here. Atoms count as bonded within 1.22 times the sum of their covalent radii plus 0.1 Å, and hollows of different stacking aren't told apart.", "search": "The learned potential PET-MAD began 18 scans and 40 guesses with the bonds half made, and refined the lowest, which it also tried at 24 other places. Another learned potential climbed from 32 copies of the lowest tops. DFT tried 4 of the lowest paths, and a lower one may exist. Moves between sites and conformers are taken to be faster than the step. One calculator jumped between all these structures, which is the likely cause of any warning on its trajectory's energy.", "known_errors": ["Against 15 barriers of small molecules on Ru, Rh, Ir and NiAl, derived from measurements (three are those of functionals that match molecular beams, one of them RPBE), the mean absolute error was 0.41 eV (46% of the mean size) in rev-vdW-DF2, 0.50 (55%) in r²SCAN+rVV10, 0.35 (39%) in optB88-vdW and 0.16 (18%) in RPBE. On average rev-vdW-DF2 put the 7 from the gas 0.56 eV (77%) too low, the 5 splittings on the surface 0.29 eV (31%) too low and the 3 recombinations 0.28 eV (22%) too high. In rev-vdW-DF2, 29 differences between them of over 0.2 eV (0.87 on average) were 58% off, and 86% had the right sign. So rev-vdW-DF2 missed our pass mark (0.2 eV and 25%, with differences under 50% off and 85% right in sign). RPBE met it. Trends between faces are barely tested. No measured case had a halogen, a precursor or a large ligand, or was on Mo or a silicide.", "A random 162 steps were searched again on PET-MAD alone, about three times as hard and from another seed. In rev-vdW-DF2 its top was over 0.1 eV lower (about 14% of a typical barrier) in 24, and that much higher in 11. Only 10 of the lower ones were converged saddles that lead to the products, and those were at most 0.5 eV lower.", "As a test of the program alone, VASP made r²SCAN+rVV10 single points on the same structures for 1099 steps of smaller fragments without spin. Its barriers differed from our DFT code's by a mean 0.004 eV (0.6% of their mean size), and by at most 0.03."], "outcome": "The top is a saddle that was converged on DFT's forces, with a negative curvature along its mode. DFT relaxations from its two sides gave the structures before and after it. Those could stop at 0.05 eV/Å, so either may be a shelf and no true minimum.", "top_above_the_reactants_eV": {"rev-vdW-DF2": 0.97, "r²SCAN+rVV10": 0.89, "optB88-vdW": 1.11, "RPBE": 1.2, "range": "0.31 eV, 30% of their mean size (0.22 eV without RPBE)"}, "reaction_energy_eV": {"rev-vdW-DF2": -0.11, "r²SCAN+rVV10": -0.22, "optB88-vdW": 0.0, "RPBE": 0.06, "range": "0.28 eV, of values near zero (0.22 eV without RPBE)", "signs": "differ, but only by RPBE's"}, "rates": {"about": "By transition-state theory, at kT/h over the highest in free energy of the top and the two sides, with no tunnelling, diffusion or count of equivalent paths. Where two fragments meet, a constant is per site, and is to be multiplied by both coverages. The adsorbate's atoms vibrate harmonically on a rigid slab, with imaginary modes and those under 50 cm⁻¹ raised to that, which understates the entropy of what is loosely bound.", "°C": [200, 300, 400], "forward": {"rev-vdW-DF2_zero_point_change_to_the_top_eV": -0.18, "rev-vdW-DF2_prefactor_over_the_top_at_300_°C_per_s": "3.7e+12", "log10_rate_constant_per_s": {"rev-vdW-DF2": [4.1, 5.7, 6.7], "r²SCAN+rVV10": [5.0, 6.4, 7.4], "optB88-vdW": [2.6, 4.4, 5.7], "RPBE": [1.6, 3.6, 5.0], "range": [3.4, 2.8, 2.4], "range_without_RPBE": [2.4, 2.0, 1.7]}}, "backward": {"rev-vdW-DF2_zero_point_change_to_the_top_eV": -0.06, "rev-vdW-DF2_prefactor_over_the_top_at_300_°C_per_s": "1.3e+13", "log10_rate_constant_per_s": {"rev-vdW-DF2": [2.2, 4.1, 5.5], "r²SCAN+rVV10": [1.8, 3.8, 5.3], "optB88-vdW": [1.8, 3.8, 5.2], "RPBE": [1.5, 3.6, 5.0], "range": [0.7, 0.5, 0.5], "range_without_RPBE": [0.4, 0.3, 0.3]}}}, "in_rev-vdW-DF2": {"apart": {"CH3CH2C*": "C to 2 Ir", "CH3CHC*": "C to 2 Ir and 1 Si; C to 1 Si", "H*": "H to 1 Ir"}, "along_the_path": {"before": {"eV_against_the_top_on_the_structures_mesh": -0.5, "parting_C2–H4_Å": 1.11, "bonded": "C to 1 Ir and 1 Si"}, "top": {"eV_against_the_top_on_the_structures_mesh": 0.0, "parting_C2–H4_Å": 1.45, "bonded": "C to 1 Ir and 1 Si; H to 1 Ir"}, "after": {"eV_against_the_top_on_the_structures_mesh": -0.65, "parting_C2–H4_Å": 2.66, "bonded": "C to 1 Ir and 1 Si; H to 1 Ir"}}, "at_the_top": {"bonds_to_the_slab_Å": {"C1–Si(s)": [1.83], "C1–Ir(s)": [2.03], "H4–Ir(s)": [1.83]}, "own_bonds_Å": {"C1–C2": 1.39, "C2–H3": 1.1, "C2–C5": 1.51, "C5–H6": 1.1, "C5–H7": 1.1, "C5–H8": 1.1}, "bader_charge_e": -0.71, "bader_charges_e": {"C1": -0.86, "C2": -0.04, "H3": 0.05, "H4": 0.07, "C5": 0.03, "H6": 0.01, "H7": 0.02, "H8": 0.02}, "work_function_eV": {"clean": 4.95, "with_it": 4.65}, "d_band_centre_of_the_bonded_atoms_when_clean_eV": -2.11, "largest_move_of_a_slab_atom_Å": 0.21, "wavenumbers_cm-1": "988i 82 118 144 246 315 417 475 602 684 926 957 1041 1066 1128 1239 1350 1408 1429 1460 2935 2982 2992 3017", "structure_Å": "C1 0.00 0.00 1.05; C2 -0.88 0.59 1.95; H3 -1.76 0.00 2.23; H4 -1.69 1.17 0.90; C5 -0.43 1.60 2.98; H6 -1.26 2.26 3.27; H7 -0.08 1.09 3.90; H8 0.39 2.22 2.59; Ir(s) -0.61 -0.93 -0.65; Si(s) 1.57 0.30 0.15; Ir(s) -2.56 1.07 -0.71"}}, "run_times": ["a search for a fragment's poses with the learned potential PET-MAD (104 atoms): 714 s on 16 vCPUs (Intel Xeon).", "a search for a step's saddles with the learned potential PET-MAD (104 atoms): 580 s on 16 vCPUs (AMD EPYC).", "rev-vdW-DF2 search for a saddle and its ends in our DFT code, with the learned potential PET-MAD choosing the steps, 2 runs (104 atoms): 663 to 1,679 s each on 16 vCPUs (AMD EPYC).", "rev-vdW-DF2 relaxation of a slab in our DFT code (96 atoms): 55 s on 16 vCPUs (AMD EPYC).", "rev-vdW-DF2 single point on a slab in our DFT code, with a search for lower electronic states, 3 runs (96 to 104 atoms): 29 to 735 s each on 16 vCPUs (AMD EPYC, Intel Xeon).", "r²SCAN+rVV10 single point on a slab in our DFT code, with a search for lower electronic states, 2 runs (96 to 104 atoms): 116 to 229 s each on 16 vCPUs (AMD EPYC, Intel Xeon).", "optB88-vdW single point on a slab in our DFT code, with a search for lower electronic states, 2 runs (96 to 104 atoms): 31 to 71 s each on 16 vCPUs (AMD EPYC).", "RPBE single point on a slab in our DFT code, with a search for lower electronic states, 2 runs (96 to 104 atoms): 21 to 53 s each on 16 vCPUs (AMD EPYC).", "searches for saddles and their ends with a learned potential, and not DFT (104 atoms): 21 s on one shared H100.", "rev-vdW-DF2 force constants of an adsorbate by finite differences in our DFT code, 2 runs (104 atoms): 548 to 1,342 s each on 16 vCPUs (AMD EPYC, Intel Xeon)."]}